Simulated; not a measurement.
{"series": "Core levels of the products of the adsorption of the compounds MCl4 on bare W(110)", "what_changes": "the central atom M", "about": "These values are gathered from the members' own records, and the series may have further members that aren't given here. A pair of members is compared in the methods that have both. The methods disagree on it if two put it in opposite orders, each by more than any stated margin, and it's otherwise too close to tell if one is within that margin. Signs are counted likewise. A percentage is null where the mean size is within the margin. Agreement between methods doesn't show that they're right.", "quantities": [{"quantity": "shift of the named atom's line from the free molecule's, in eV", "methods_and_checks": ["Plane-wave PAW DFT in VASP 6.6.1, as the difference of total energies with and without a core hole, corrected on a surface for the hole's periodic images. Each functional takes the same structure, which r²SCAN+rVV10 in our DFT code relaxed, mostly from a learned potential's proposal. Each element's binding energies are tied to one measured line, so the functionals' agreement on their size shows little, and it's their changes between members that test them. The runs have a frozen core, and on our test molecules r²SCAN's 2p shifts of Al, Si, P and S were on average 6 to 7% larger than all-electron PySCF's, by up to 0.6 eV, and some metals' were off by as large a share or more. A small shift whose initial- and final-state parts nearly cancel can be off by a larger one. A member with unlike atoms of an element gives the sort that its note names. Unless the quantity names an element, that atom can be of another element from one member to the next, as the one that binds comes first. Outside metals each face has its own zero, its vacuum level, so a change of binding energy between faces includes that of their potentials, and spectra wouldn't show it as it stands. Members can differ in their site and coverage, and their own records have the known errors."], "members": [{"member": "SiCl4", "note": "2p3/2 of Si in ClSi, bonded to Cl, and to 4 W of the surface; counted from free SiCl4's Si bonded to 4 Cl; its sort is unchecked against measurements", "r²SCAN": -5.94, "RPBE": -5.84, "PBEsol": -5.54}, {"member": "TiCl4", "note": "2p3/2 of Ti in Cl2Ti, bonded to 2 Cl, and to 4 W of the surface; counted from free TiCl4's Ti bonded to 4 Cl; its own record has a doubt; its sort is unchecked against measurements. The runs have no spin, and for such a Ti cases with and without spin compare poorly.", "RPBE": -5.79, "PBEsol": -5.52}, {"member": "SnCl4", "note": "3d5/2 of Sn, bonded to 4 W of the surface; counted from free SnCl4's Sn bonded to 4 Cl; its sort is unchecked against measurements", "r²SCAN": -6.04, "RPBE": -5.89, "PBEsol": -5.67}]}, {"quantity": "Cl 2p3/2 binding energy from the Fermi level, in eV", "methods_and_checks": ["Plane-wave PAW DFT in VASP 6.6.1, as the difference of total energies with and without a core hole, corrected on a surface for the hole's periodic images. Each functional takes the same structure, which r²SCAN+rVV10 in our DFT code relaxed, mostly from a learned potential's proposal. Each element's binding energies are tied to one measured line, so the functionals' agreement on their size shows little, and it's their changes between members that test them. The runs have a frozen core, and on our test molecules r²SCAN's 2p shifts of Al, Si, P and S were on average 6 to 7% larger than all-electron PySCF's, by up to 0.6 eV, and some metals' were off by as large a share or more. A small shift whose initial- and final-state parts nearly cancel can be off by a larger one. A member with unlike atoms of an element gives the sort that its note names. Unless the quantity names an element, that atom can be of another element from one member to the next, as the one that binds comes first. Outside metals each face has its own zero, its vacuum level, so a change of binding energy between faces includes that of their potentials, and spectra wouldn't show it as it stands. Members can differ in their site and coverage, and their own records have the known errors."], "members": [{"member": "SiCl4", "note": "2p3/2 of Cl, bonded to 3 W of the surface; its sort is unchecked against measurements", "r²SCAN": 199.53, "RPBE": 199.58, "PBEsol": 199.62}, {"member": "TiCl4", "note": "2p3/2 of Cl, bonded to 3 W of the surface; its sort is unchecked against measurements", "r²SCAN": 199.62, "RPBE": 199.64, "PBEsol": 199.67}, {"member": "SnCl4", "note": "2p3/2 of Cl, bonded to 3 W of the surface; its sort is unchecked against measurements", "r²SCAN": 199.57, "RPBE": 199.61, "PBEsol": 199.64}], "agreement": {"margin": 0.1, "all methods": {"on_each_member's_sign": {"agree": 3, "disagree": 0}, "on_each_pair's_order": {"agree": 0, "disagree": 0, "too_close_to_tell": 3}}, "RPBE against r²SCAN": {"on_each_member's_sign": {"agree": 3, "disagree": 0}, "on_each_pair's_order": {"agree": 0, "disagree": 0, "too_close_to_tell": 3}, "mean_difference": 0.0367, "mean_absolute_difference_as_percent_of_the_mean_size": 0.0, "mean_absolute_difference_in_changes_between_members_as_percent_of_their_mean_size": null}, "PBEsol against r²SCAN": {"on_each_member's_sign": {"agree": 3, "disagree": 0}, "on_each_pair's_order": {"agree": 0, "disagree": 0, "too_close_to_tell": 3}, "mean_difference": 0.07, "mean_absolute_difference_as_percent_of_the_mean_size": 0.0, "mean_absolute_difference_in_changes_between_members_as_percent_of_their_mean_size": null}}}, {"quantity": "shift from the substrate's own line, of a surface atom that the species has changed, in eV", "methods_and_checks": ["Plane-wave PAW DFT in VASP 6.6.1, as the difference of total energies with and without a core hole, corrected on a surface for the hole's periodic images. Each functional takes the same structure, which r²SCAN+rVV10 in our DFT code relaxed, mostly from a learned potential's proposal. Each element's binding energies are tied to one measured line, so the functionals' agreement on their size shows little, and it's their changes between members that test them. The runs have a frozen core, and on our test molecules r²SCAN's 2p shifts of Al, Si, P and S were on average 6 to 7% larger than all-electron PySCF's, by up to 0.6 eV, and some metals' were off by as large a share or more. A small shift whose initial- and final-state parts nearly cancel can be off by a larger one. A member with unlike atoms of an element gives the sort that its note names. Unless the quantity names an element, that atom can be of another element from one member to the next, as the one that binds comes first. Outside metals each face has its own zero, its vacuum level, so a change of binding energy between faces includes that of their potentials, and spectra wouldn't show it as it stands. Members can differ in their site and coverage, and their own records have the known errors."], "members": [{"member": "SiCl4", "note": "4f7/2 of surface W bonded to 10 W, and to Si and Cl of the species; its sort is unchecked against measurements", "r²SCAN": -0.15, "RPBE": -0.16, "PBEsol": -0.16}, {"member": "TiCl4", "note": "4f7/2 of surface W bonded to 10 W, and to Cl of the species; its sort is unchecked against measurements", "r²SCAN": -0.19, "RPBE": -0.18, "PBEsol": -0.16}, {"member": "SnCl4", "note": "4f7/2 of surface W bonded to 10 W, and to Cl of the species; its sort is unchecked against measurements", "r²SCAN": -0.13, "RPBE": -0.13, "PBEsol": -0.13}], "agreement": {"margin": 0.1, "all methods": {"on_each_member's_sign": {"agree": 3, "disagree": 0}, "on_each_pair's_order": {"agree": 0, "disagree": 0, "too_close_to_tell": 3}}, "RPBE against r²SCAN": {"on_each_member's_sign": {"agree": 3, "disagree": 0}, "on_each_pair's_order": {"agree": 0, "disagree": 0, "too_close_to_tell": 3}, "mean_difference": 0.0, "mean_absolute_difference_as_percent_of_the_mean_size": 4.3, "mean_absolute_difference_in_changes_between_members_as_percent_of_their_mean_size": null}, "PBEsol against r²SCAN": {"on_each_member's_sign": {"agree": 3, "disagree": 0}, "on_each_pair's_order": {"agree": 0, "disagree": 0, "too_close_to_tell": 3}, "mean_difference": 0.00667, "mean_absolute_difference_as_percent_of_the_mean_size": 8.5, "mean_absolute_difference_in_changes_between_members_as_percent_of_their_mean_size": null}}}]}